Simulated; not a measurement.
{"formula": "HfZr2Rh2PdAl3", "space_group": "Amm2", "property": "relaxed structure and formation energy", "method": {"name": "r²SCAN", "program": "dft", "known_error": "On alloys and other crystals with few anions or none in our tests, it missed measured formation enthalpies by 0.05 eV per atom and volumes by 1.5% on average. Its competing phases and elements may have used one too. Put on one zero, their energies agreed within 0.13 meV per atom in nine of ten, but about one magnetic run in fifty ended in another state."}, "notes": ["A learned potential took the relaxation's first steps, and DFT finished it. No distortion of lower symmetry was looked for, except any that an order of spins or orbitals brings, so the crystal may be unstable against one.", "The values with spin–orbit coupling rest on a further run, with no atom moved. All the others leave it out.", "The hull is built from a list of measured and predicted phases of these elements, in the same method. Most of those were relaxed by a learned potential and then loosely by DFT, which in a few left the potential's cell as it was.", "In our tests the cohesive energies of 22 transition metals missed by 0.4 eV per atom on average, and a compound carries its elements' errors in proportion.", "The states at the Fermi level are averaged over about 0.1 eV.", "A label such as Al1 counts that element's sites, in the structure's order.", "Our list of phases has no other structure of this formula, so none was compared."], "structure": {"cell": {"a": 3.444, "b": 12.448, "c": 7.22}, "sites": [["Hf", "2a", 0, 0, 0], ["Zr", "4d", 0, 0.2042, 0.3879], ["Rh", "4e", 0.5, 0.1654, 0.0915], ["Pd", "2a", 0, 0, 0.5932], ["Al", "2b", 0.5, 0, 0.3314], ["Al", "4e", 0.5, 0.1297, 0.7232]], "relaxed_in": "r²SCAN", "before_relaxation": {"source": "a calculated one from the Open Quantum Materials Database", "space_group": "Amm2", "cell": {"a": 3.473, "b": 12.477, "c": 7.239}, "sites": [["Hf", "2a", 0, 0, 0], ["Zr", "4d", 0, 0.2035, 0.3882], ["Rh", "4e", 0.5, 0.1646, 0.091], ["Pd", "2a", 0, 0, 0.5952], ["Al", "2b", 0.5, 0, 0.3318], ["Al", "4e", 0.5, 0.1309, 0.7234]]}}, "values": {"formation_energy_eV_per_atom": -0.886, "energy_above_hull_meV_per_atom": 4, "cohesive_energy_eV_per_atom": 5.72, "band_gap_eV": 0.0, "states_at_fermi_level_per_eV_per_atom": 0.47, "unenhanced_sommerfeld_coefficient_mJ_per_K2_per_mol_of_atoms": 1.1, "density_g_per_cm3": 8.09, "volume_Å3_per_atom": 17.2, "magnetic_order": "none", "formation_energy_with_spin_orbit_eV_per_atom": -0.886, "band_gap_with_spin_orbit_eV": 0.0, "states_at_fermi_level_with_spin_orbit_per_eV_per_atom": 0.47, "dimensions_of_bonding": 3, "is_polar": true, "nearest_neighbours_Å": {"Pd–Al": 2.54, "Rh–Al": 2.69, "Hf–Rh": 2.76, "Zr–Rh": 2.79}, "neighbours": {"Hf": "4 Rh at 2.76 Å, 1 Pd at 2.94 Å, 6 Al (2 at 2.95 and 4 at 3.09 Å) and 2 Hf at 3.44 Å", "Zr": "4 Rh at 2.79 Å, 6 Al (2 at 2.94, 2 at 3.10 and 2 at 3.11 Å), 1 Pd at 2.94 Å and 2 Zr at 3.44 Å", "Rh": "3 Al (1 at 2.69, 1 at 2.70 and 1 at 2.72 Å), 2 Hf at 2.76 Å and 4 Zr at 2.79 Å", "Pd": "6 Al (4 at 2.54 and 2 at 2.56 Å), 1 Hf at 2.94 Å and 2 Zr at 2.94 Å", "Al1": "2 Pd at 2.56 Å, 2 Rh at 2.69 Å, 2 Hf at 2.95 Å and 4 Zr at 3.10 Å", "Al2": "2 Pd at 2.54 Å, 2 Rh at 2.70 and 2.72 Å, 4 Zr (2 at 2.94 and 2 at 3.11 Å) and 2 Hf at 3.09 Å"}, "shortest_distances_of_other_pairs_Å": {"Al–Al": 3.23, "Rh–Rh": 3.44, "Pd–Pd": 3.44, "Hf–Zr": 3.77}, "lowest_mixture_of_other_formulas": [{"formula": "Zr2PdAl3", "space_group": "P6_3/mmc", "share_of_atoms": 0.333, "formation_energy_eV_per_atom": -0.757, "structure_is_by_analogy": true}, {"formula": "Zr3Rh2PdAl3", "space_group": "P-62m", "share_of_atoms": 0.25, "formation_energy_eV_per_atom": -0.891, "structure_is_from": "OQMD"}, {"formula": "Rh2HfAl", "space_group": "I4/mmm", "share_of_atoms": 0.222, "formation_energy_eV_per_atom": -1.094, "structure_is_from": "OQMD"}, {"formula": "HfRh", "space_group": "Cmcm", "share_of_atoms": 0.111, "formation_energy_eV_per_atom": -0.946, "structure_is_by_analogy": true}, {"formula": "ZrPdAl", "space_group": "P-62c", "share_of_atoms": 0.083, "formation_energy_eV_per_atom": -0.801, "structure_is_by_analogy": true}], "energy_above_that_mixture_meV_per_atom": 4}, "notes_on_the_results": {"notes": ["The formation energy is relative to hcp Hf, ω-Zr (lower in r²SCAN than its usual form), fcc Rh, fcc Pd (ferromagnetic in r²SCAN, unlike the real metal; the moments lower that metal by about 10 meV per Pd atom) and fcc Al.", "No lower state came from starting with parallel or opposed spins."]}, "run_times": {"relaxation_and_ground_state": ["The learned potential PET-MAD, first guess at the structure, which DFT may not use (9 atoms): 10 s on 4 vCPUs (Intel Xeon).", "r²SCAN single point, 8 runs (9 atoms): from 13 s (224 k-points, light settings) to 34 s (576 k-points) on 4 vCPUs (AMD EPYC), summing to 3.1 min.", "r²SCAN single point, 5 runs (spin-polarised, light settings): from 14 s (9 atoms, 224 k-points) to 23 s (18 atoms, 112 k-points) on 16 vCPUs (AMD EPYC), summing to 97 s.", "r²SCAN relaxation, 2 runs (9 atoms): 16 s (275 k-points, 6 steps) and 27 s (576 k-points, 5 steps) on 16 vCPUs (AMD EPYC).", "r²SCAN single point with band energies (9 atoms, 288 k-points, bands at 228 k-points): 18 s on 16 vCPUs (AMD EPYC).", "r²SCAN single point with density of states (9 atoms, 144 k-points, 1,152-point k-mesh for the density of states): 12 s on 16 vCPUs (AMD EPYC).", "r²SCAN+SOC single point with density of states (9 atoms, 144 k-points, 1,152-point k-mesh for the density of states): 47 s on 16 vCPUs (AMD EPYC).", "Together these used 71 vCPU-minutes."]}}